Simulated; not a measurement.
{"formula": "MgGeN2", "space_group": "Pna2_1", "property": "effective masses", "method": {"name": "r²SCAN without spin–orbit coupling or phonons, as the bare bands' conductivity masses, averaged over each edge's carriers at 300 K", "program": "The DFT code and BoltzTraP2 26.3.1", "known_error": "In our tests against HSE06 with spin–orbit coupling, r²SCAN's mean masses were 8% off for the electrons of 12 semiconductors and 13% off for the holes of nine, which were mostly too light."}, "notes": ["A carrier's mass is the harmonic mean over directions.", "The distance to the next band is the least at one k-point, among the states within 0.1 eV of the edge.", "The remaining notes are on the crystal's structure and ground state.", "The gap in r²SCAN is typically 20 to 30% too narrow, by our tests."], "values": {"electron_mass_mₑ": 0.27, "electron_masses_by_direction_mₑ": {"along a": 0.26, "along c": 0.26, "along b": 0.28}, "electron_density_of_states_mass_mₑ": 0.26, "effective_density_of_conduction_states_at_300_K_per_cm3": 3.4e+18, "conduction_bottom_at": "Γ", "distance_to_the_next_conduction_band_eV": 2.28, "hole_mass_mₑ": 1.1, "hole_masses_by_direction_mₑ": {"along c": 0.48, "along b": 2.7, "along a": 3.6}, "hole_density_of_states_mass_mₑ": 1.6, "effective_density_of_valence_states_at_300_K_per_cm3": 5.3e+19, "valence_top_at": "Γ", "distance_to_the_next_valence_band_eV": 0.01}, "structure": {"cell": {"a": 5.498, "b": 6.606, "c": 5.171}, "sites": [["Mg", "4a", 0.0849, 0.1234, 0], ["Ge", "4a", 0.0736, 0.6258, 0.0078], ["N", "4a", 0.0598, 0.6066, 0.3673], ["N", "4a", 0.1006, 0.1439, 0.406]], "relaxed_in": "r²SCAN", "starting_structure": "a calculated one from the Materials Project"}, "ground_state": {"method": "r²SCAN", "program": "dft", "energy_above_hull_meV_per_atom": 0, "magnetic_order": "none"}, "notes_on_the_results": {"notes": ["The remaining notes are on the crystal's structure and ground state.", "An estimate puts this formula's other structure higher. It rests on a stored DFT result in the DFT code's r²SCAN+rVV10, shifted by a fit to the scale of the DFT code's r²SCAN. Only the shift depends on a structure that a learned potential relaxed."]}, "run_times": {"this_property": ["r²SCAN single point with band energies (16 atoms, 54 k-points, bands at 63 k-points): 37 s on 4 vCPUs (Intel Xeon).", "r²SCAN single point with band energies, 5 runs (16 atoms, 54 k-points): from 13 s (bands at 109 k-points) to 50 s (bands at 270 k-points) on 16 vCPUs, summing to 2.6 min.", "BoltzTraP2, band interpolation and Boltzmann transport (16 atoms, 5 bands, 604 irreducible k-points): 22 s on 4 vCPUs (AMD EPYC).", "Together these used 46 vCPU-minutes."]}}